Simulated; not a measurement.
{"property": "XPS core-level shifts at a defect", "host": "α-quartz SiO₂", "formula": "SiO2", "space_group": "P3_221", "defect": "C on a site of Si next to a vacancy of Si", "symbol": "C_Si–v_Si(0)", "charge": 0, "series": ["Core-level shifts of C in α-quartz SiO₂", "Core-level shifts of the host's atoms around a guest on a site of Si next to a vacancy of Si in α-quartz SiO₂"], "method": "Every value is calculated by DFT, and not measured, in the plane-wave PAW program VASP 6.6.1. The cell has 144 sites, on a lattice from r²SCAN in our DFT code, with one mean-value k-point, a cutoff of 410 eV and the PAW files C, O and Si_GW. The start is the lowest state of this charge in an earlier search of many sites, shapes and spins, in r²SCAN and HSE06. Its relaxation is in the meta-GGA r²SCAN, as a closed shell. That state's bonds, charges and core levels are used to choose at most three atoms, within 5.5 Å of the defect. On that structure, r²SCAN, the screened hybrid HSE06 and the GGA PBEsol give each one's binding energy as the difference of two total energies (ΔSCF), without and with a whole core hole. Its electron leaves the cell, the valence electrons relax, and the atoms and the other core electrons are held. The hole has no spin, and there is no spin–orbit coupling. Such an energy holds a constant of the PAW file, so only its shift is given, from a reference in the same supercell. Our own code aligns each cell with the perfect one by its far atoms' core levels, and takes out the potential of a charged defect's images, as Kumagai and Oba's point charges (Phys. Rev. B 89, 195205) in the crystal's calculated static permittivity. Bader charges are from critic2, with the smooth valence density summed in the whole density's basins, so they can differ from all-electron ones. The warm-ups start from neutral atoms' density, which in a charged cell draws a harmless warning from VASP's mixer (BRMIX).", "definitions": "A positive shift is to a higher binding energy. It's that between two peaks of one sample, with one Fermi level, in the limit of few defects. A defect that moves the Fermi level also moves all the peaks together, which isn't counted. A charged defect's own potential is counted, with no screening by free carriers or by a nearby defect of the other sign. The initial-state part is from the Kohn–Sham core level in the ground state, and the screening part is the rest, which is negative where the electrons screen the hole better than at the reference. The final state is the one that an SCF with a closed shell reached, and there are no satellites, widths or intensities. Few atoms lie beside a dilute defect, so a shift doesn't show that its peak could be seen. A small v is a vacancy.", "lab_check": "This method missed its lab check, whose mark was a mean miss of 25%. On 36 shifts of a host's atom with one or two known bonds changed, r²SCAN's mean miss was 0.63 eV, or 56% of the measured shifts' mean size (59% in HSE06 and 52% in PBEsol). Of the 34 that were measured at 0.3 eV or more, it gave 33 the right sign and 1 almost no shift, but it gave the smaller shift of Si–H in silicon the wrong sign. All are lines of O, C, Si, Ge or As, so no metal's line was checked, and none was measured at a lone defect in a bulk crystal. They are of the same bond at a surface, at an interface or in a film, where its strain, screening and charge differ. Our shift was too large in 13 of the 14 where our defect was charged (mostly O–H), and too small in 15 of the 22 where it was neutral. On 6 shifts between two forms of a guest, mostly in heavily doped or implanted samples, r²SCAN's mean miss was 2.55 eV (89%), with every sign right. Most of that miss is from two shifts in SiO₂ between forms of opposite charge, which it made about 2.5 times too large.", "known_error": "In our tests in r²SCAN, a cell about twice as large moved 35 shifts at 16 charged defects by a mean 0.02 eV (1.5% of their mean size) and at most 0.08, and 12 shifts at 6 neutral ones by a mean 0.04 eV (6%) and at most 0.15, at a deep defect in silicon. A cutoff of 600 eV with harder PAW files for the light elements moved 20 shifts by a mean 0.01 eV (0.7%). Like atoms' core levels in the perfect cells differ by up to 0.04 eV, and mostly by under 0.01, so a shift of under 0.1 eV means little. Searching 61 defects again, with three times the random moves, found a lower state at 7 of their 183 stable charges (4%).", "notes": ["In our tests on a few gas molecules, the frozen core of this PAW file for Si made Si 2p shifts about 10% larger than all-electron ΔSCF's in PySCF with bonds to F or Cl, and about 20% with bonds to O."], "lines": [{"line": "C 1s", "atom": "C3", "which": "the defect's own C", "neighbours_in_r²SCAN": "4 O at 1.36 to 1.48 Å", "Bader_charge_in_r²SCAN_e": 2.24, "against": "the line of C_Si(0) in the same crystal", "shift_eV": {"r²SCAN": -0.46, "HSE06": -0.42, "PBEsol": -0.47}, "agreement_between_methods": "The three methods agree on the sign. They span 0.05 eV, or 11% of their mean size.", "parts_in_r²SCAN_eV": {"initial_state": -0.24, "screening": -0.22}, "alignment_and_images_included_in_r²SCAN_eV": -0.09, "reference_sites_in_r²SCAN": [{"neighbours": "4 O at 1.39 to 1.40 Å", "Bader_charge_e": 2.32}]}, {"line": "O 1s", "atom": "O1", "which": "part of the defect itself, on no site of O's own or sharing one", "neighbours_in_r²SCAN": "2 O at 1.42 to 1.49 Å", "Bader_charge_in_r²SCAN_e": -0.04, "against": "the line of O in the perfect crystal", "note": "With the hole the lowest empty level lies only 0.13 eV in PBEsol above the highest filled one, at this k-point. So some charge may have fallen towards that hole, or another final state may lie close by, and this shift is less sure.", "shift_eV": {"r²SCAN": 2.66, "HSE06": 2.9, "PBEsol": 2.6}, "agreement_between_methods": "The three methods agree on the sign. They span 0.30 eV, or 11% of their mean size.", "parts_in_r²SCAN_eV": {"initial_state": 3.52, "screening": -0.86}, "alignment_and_images_included_in_r²SCAN_eV": -0.14, "reference_sites_in_r²SCAN": [{"neighbours": "2 Si at 1.61 to 1.62 Å", "Bader_charge_e": -1.62}]}, {"line": "Si 2p", "atom": "Si10", "which": "of the Si at and around the defect, the one with the largest initial-state shift, which is on or near a site of its own, 1.6 Å from the nearest part of the defect", "neighbours_in_r²SCAN": "4 O at 1.59 to 1.70 Å", "Bader_charge_in_r²SCAN_e": 3.22, "against": "the line of Si in the perfect crystal", "shift_eV": {"r²SCAN": 0.48, "HSE06": 0.51, "PBEsol": 0.47}, "agreement_between_methods": "The three methods agree on the sign. They span 0.04 eV, or 8% of their mean size.", "parts_in_r²SCAN_eV": {"initial_state": 0.57, "screening": -0.09}, "alignment_and_images_included_in_r²SCAN_eV": -0.14, "reference_sites_in_r²SCAN": [{"neighbours": "4 O at 1.61 to 1.62 Å", "Bader_charge_e": 3.23}]}], "structure_in_r²SCAN": {"shape": "One O lies between the sites, with 2 O at 1.42 to 1.49 Å. One O lies between the sites, with 2 Si at 1.69 to 1.70 Å. One C lies 0.39 Å from a 4-fold site of Si, with 4 O at 1.36 to 1.48 Å. A 2-fold site of O is empty, 2.95 Å from the O, 1.71 Å from the O and 4.20 Å from the C. A 4-fold site of Si is empty, 1.55 Å from the O, 1.61 Å from the O and 3.20 Å from the C. A 2-fold site of O is empty, 2.59 Å from the O, 1.29 Å from the O and 4.26 Å from the C.", "largest_force_eV_per_Å": 0.02, "triplet_above_the_closed_shell_at_this_structure_and_k_point_eV": 3.15, "nearest_and_most_shifted_atoms": {"columns": "atom, x, y and z (Å from the defect's middle), Bader charge (e), and initial-state shift (eV; C 1s, O 1s and Si 2p) from its own site in the perfect crystal, or for one of the defect's own atoms from its reference", "rows": ["O1 -0.856 1.187 0.199 -0.04 +3.52", "O2 1.515 -0.685 -0.443 -1.59 +0.10", "C3 -2.511 0.157 1.572 +2.24 -0.24", "Si4 2.392 -0.519 0.988 +3.22 +0.57", "O5 -3.342 0.602 0.591 -1.40 +0.64", "O6 -2.512 1.032 2.640 -1.40 +0.69", "O7 -2.758 -1.140 1.990 -1.39 +0.87", "O8 -1.165 0.042 0.976 -0.46 +2.34", "O9 -1.058 0.819 -1.229 -0.84 +1.23", "Si10 1.528 -1.840 -1.684 +3.22 +0.57", "O11 2.495 0.858 1.936 -1.61 +0.24", "O12 0.275 -2.611 -2.502 -1.60 +0.11", "O13 2.330 -3.000 -0.947 -1.62 -0.28", "O14 1.881 -1.671 1.987 -1.61 -0.03", "O15 3.949 -0.816 0.632 -1.61 -0.14", "O16 -0.542 2.809 2.303 -1.61 +0.08"]}, "references": {"C_Si(0)": "One C lies on a 4-fold site of Si, with 4 O at 1.39 to 1.40 Å."}, "primitive_cell_Å": ["4.9192 0.0000 0.0000", "-2.4596 4.2602 0.0000", "0.0000 0.0000 5.4160"], "supercell_matrix": [[-2, 1, 0], [-2, -3, 0], [2, 1, 2]], "nearest_image_Å": 13}, "run_times": ["r²SCAN relaxation in VASP, with core levels and a triplet's single point, 2 runs (143 to 144 atoms): 675 to 688 s each on 16 vCPUs (AMD EPYC).", "r²SCAN relaxation of the perfect cell in VASP, with core levels and Bader charges (144 atoms): 271 s on 16 vCPUs (Intel Xeon).", "r²SCAN single point in VASP, and its Bader charges in critic2, 3 runs (143 to 144 atoms): 191 to 215 s each on 16 vCPUs (AMD EPYC).", "r²SCAN single points without a core hole and with each, in VASP, from a semilocal warm-up, 4 runs (143 to 144 atoms): 248 to 792 s each on 16 vCPUs (AMD EPYC, Intel Xeon).", "HSE06 single point without a core hole, in VASP, from a semilocal warm-up, 3 runs (143 to 144 atoms): 511 to 702 s each on 16 vCPUs (AMD EPYC, Intel Xeon).", "HSE06 single point with a core hole, in VASP, from a semilocal warm-up, 6 runs (143 to 144 atoms): 548 to 1,044 s each on 16 vCPUs (AMD EPYC).", "PBEsol single points without a core hole and with each, in VASP, from a semilocal warm-up, 4 runs (143 to 144 atoms): 152 to 463 s each on 16 vCPUs (AMD EPYC).", "PBEsol single point without a core hole, in VASP, from a semilocal warm-up (144 atoms): 74 s on 16 vCPUs (Intel Xeon)."]}